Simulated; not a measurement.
{"formula": "Sc3Pt2Ga3", "space_group": "P-62m", "property": "Bader charges", "method": {"name": "r²SCAN, with Bader's analysis of the density", "program": "our DFT code", "known_error": "In our tests on over 100 crystals, our DFT code's and VASP's mean charges of an element differed by 0.01 e in the median, and by about 0.3 e at most, in perchlorates, where our DFT code's match a calculation with all the electrons."}, "notes": ["A Bader charge is not an oxidation state: in a salt it's usually smaller, and in an alloy it also counts how the atoms share the space.", "Our own script averages the atoms' charges, and gives any maximum of the density on a bond between two like atoms of a non-metal or metalloid to those atoms.", "Electrons between the atoms, as in an electride, count as an atom's unless the density has a maximum there.", "The values leave out spin–orbit coupling."], "structure": {"cell": {"a": 7.074, "c": 3.359}, "sites": [["Sc", "3f", 0.4076, 0, 0], ["Pt", "2d", "1/3", "2/3", 0.5], ["Ga", "3g", 0.7689, 0, 0.5]], "relaxed_in": "r²SCAN", "starting_structure": "a calculated one from the Alexandria database"}, "values": {"mean_charges_e": {"Sc": 1.61, "Pt": -1.77, "Ga": -0.43}, "mean_basin_volumes_Å3": {"Sc": 10.7, "Pt": 25.0, "Ga": 21.2}}, "ground_state": {"method": "r²SCAN", "program": "our DFT code", "energy_above_hull_meV_per_atom": 92, "magnetic_order": "none"}, "run_times": {"this_property": ["Our DFT code, r²SCAN single point with Bader charges (8 atoms, 735 k-points): 23 s on 4 vCPUs (AMD EPYC)."]}}